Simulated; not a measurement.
{"formula": "Ti4NbN4", "space_group": "I4/m", "property": "relaxed structure and formation energy", "method": {"name": "r²SCAN", "program": "dft", "known_error": "On compounds other than oxides and halides in our tests, it missed measured formation enthalpies by 0.06 eV per atom and volumes by 1.6% on average. Its competing phases and elements may have used any of our builds. Put on one zero, their energies agreed within 0.13 meV per atom in nine of ten, but about one magnetic run in fifty ended in another state."}, "notes": ["A learned potential took the relaxation's first steps, and DFT finished it. No distortion of lower symmetry was looked for, except any that an order of spins or orbitals brings, so the crystal may be unstable against one.", "The hull is built from a list of measured and predicted phases of these elements, in the same method. Most of those were relaxed by a learned potential and then loosely by DFT, which in a few left the potential's cell as it was.", "In our tests the cohesive energies of 22 transition metals missed by 0.4 eV per atom on average, and a compound carries its elements' errors in proportion.", "The states at the Fermi level are averaged over about 0.1 eV.", "The formation energy is relative to ω-Ti (lower in r²SCAN than its usual form), bcc Nb and N₂ molecules.", "Our list of phases has no other structure of this formula, so none was compared."], "structure": {"cell": {"a": 6.708, "c": 4.262}, "sites": [["Ti", "8h", 0.1921, 0.3968, 0], ["Nb", "2a", 0, 0, 0], ["N", "8h", 0.1022, 0.6947, 0]], "relaxed_in": "r²SCAN", "before_relaxation": {"source": "a calculated one from the Alexandria database", "space_group": "I4/m", "cell": {"a": 6.752, "c": 4.281}, "sites": [["Ti", "8h", 0.1901, 0.3948, 0], ["Nb", "2a", 0, 0, 0], ["N", "8h", 0.103, 0.6943, 0]]}}, "values": {"formation_energy_eV_per_atom": -1.709, "energy_above_hull_meV_per_atom": 31, "cohesive_energy_eV_per_atom": 6.63, "band_gap_eV": 0.0, "states_at_fermi_level_per_eV_per_atom": 0.43, "unenhanced_sommerfeld_coefficient_mJ_per_K2_per_mol_of_atoms": 1.02, "density_g_per_cm3": 5.89, "volume_Å3_per_atom": 10.65, "magnetic_order": "none", "dimensions_of_bonding": 3, "is_polar": false, "nearest_neighbours_Å": {"Ti–N": 2.07, "Nb–N": 2.16}, "neighbours": {"Ti": "5 N at 2.07 to 2.13 Å, 9 Ti at 2.93 to 3.08 Å and 3 Nb (1 at 2.96 and 2 at 3.05 Å)", "Nb": "4 N at 2.16 Å and 12 Ti (4 at 2.96 and 8 at 3.05 Å)", "N": "5 Ti at 2.07 to 2.13 Å and 1 Nb at 2.16 Å"}, "lowest_mixture_of_other_formulas": [{"formula": "Ti6N5", "space_group": "C2/m", "share_of_atoms": 0.611, "formation_energy_eV_per_atom": -1.854, "structure_is_from": "Alexandria"}, {"formula": "TiN", "space_group": "Fm-3m", "share_of_atoms": 0.222, "formation_energy_eV_per_atom": -1.943, "structure_is_from": "the Materials Project"}, {"formula": "Nb2N", "space_group": "P-31m", "share_of_atoms": 0.167, "formation_energy_eV_per_atom": -1.052, "structure_is_from": "the Materials Project"}], "energy_above_that_mixture_meV_per_atom": 31}, "notes_on_the_results": {"notes": ["Through its 5 N, Ti shares edges with 7 Ti and 1 Nb, and corners with 6 Ti (Ti–N–Ti 94 to 179°) and 3 Nb. Through its 4 N, Nb shares edges with 4 Ti, and corners with 12 Ti.", "The relaxed crystal is itself among the listed phases, one from Alexandria.", "No lower state came from starting with parallel spins."]}, "run_times": {"relaxation_and_ground_state": ["The learned potential PET-MAD, first guess at the structure, which DFT may not use (9 atoms): 16 s on 4 vCPUs (AMD EPYC).", "r²SCAN single point, 5 runs (9 atoms): from 4 s (96 k-points, spin-polarised) to 15 s (1,215 k-points) on 4 vCPUs (Intel Xeon), summing to 41 s.", "r²SCAN relaxation (9 atoms, 384 k-points, 5 steps): 9 s on 4 vCPUs (AMD EPYC 9R45).", "r²SCAN single point with band energies (9 atoms, 500 k-points, bands at 366 k-points): 13 s on 4 vCPUs (AMD EPYC 9R45).", "Together these used 5.3 vCPU-minutes."]}}